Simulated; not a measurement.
{"formula": "SrCa4P8", "space_group": "C2/m", "property": "band gap under pressure", "method": {"name": "r²SCAN, from cells of slightly less and more volume with the shape and atoms relaxed, at 0 K", "program": "dft", "known_error": "In our tests of r²SCAN on nine mostly stiff crystals without moments, the gap's dE/d ln V was on average 1.0 eV from the measured one and its dE/dP 7 meV per GPa, though a soft crystal's error per GPa can be many times that."}, "notes": ["The remaining notes are on the crystal's structure and ground state.", "The gap in r²SCAN is typically 20 to 30% too narrow, by our tests."], "values": {"gap_slope_with_pressure_meV_per_GPa": -28.8, "gap_slope_with_log_volume_eV": 1.57, "least_direct_gap_slope_with_log_volume_eV": 1.64, "hydrostatic_bulk_modulus_GPa": 54.4}, "structure": {"cell": {"a": 6.993, "b": 11.929, "c": 7.545, "beta": 107.18}, "sites": [["Sr", "2a", 0, 0, 0], ["Ca", "4g", 0, 0.3262, 0], ["Ca", "4h", 0, 0.1645, 0.5], ["P", "4i", 0.2805, 0, 0.7425], ["P", "4i", 0.4486, 0, 0.3386], ["P", "8j", 0.2221, 0.3453, 0.7332]], "relaxed_in": "r²SCAN", "starting_structure": "a calculated one, made by putting other elements into a structure from the Materials Project or the Crystallography Open Database and relaxing it with the learned potential PET-OMat"}, "ground_state": {"method": "r²SCAN", "program": "dft", "energy_above_hull_meV_per_atom": 7, "band_gap_eV": 1.41, "magnetic_order": "none"}, "notes_on_the_results": {"notes": ["With 2% less and more volume (steps of 0.02 in ln V), and the shape and atoms relaxed, the pressure changes by +1.14 and −1.04 GPa, which is a bulk modulus of 54.4 GPa. Each 1% of volume changes a by 0.31%, b by 0.35% and c by 0.34%, and the angles too.", "The r²SCAN gap changes by −32 meV when squeezed and by +30 meV when stretched, so dE/d ln V is 1.57 eV and dE/dP is −28.8 meV per GPa.", "The least direct gap changes by −34 meV when squeezed and by +32 meV when stretched, so its dE/d ln V is 1.64 eV and its dE/dP is −30.1 meV per GPa."]}, "run_times": {"this_property": ["r²SCAN relaxation in a fixed cell, 7 runs (13 atoms, 160 k-points): from 11 s (1 step) to 30 s (5 steps) on 16 vCPUs (AMD EPYC), summing to 2.3 min.", "r²SCAN single point with band energies, 3 runs (13 atoms, bands at 61 k-points): from 8 s (32 k-points) to 9 s (30 k-points) on 16 vCPUs (AMD EPYC), summing to 26 s.", "Together these used 44 vCPU-minutes."]}}